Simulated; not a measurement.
{"material": "NiGe on 3C-SiC(110)", "family": "contacts to silicon carbide", "design": {"semiconductor": "3C-SiC", "face": "(110)", "contact": "NiGe"}, "name": "NiGe on 3C-SiC(110)", "semiconductor": "3C-SiC", "semiconductor_face": "(110)", "contact": "NiGe", "contact_structure": "MnP type", "contact_space_group": "Pnma", "spin": "none, so any magnetic order is left out", "terminating_element": null, "segregated_element": null, "method": "Periodic cells of alternating semiconductor and contact, each with two interfaces and its own orientation of the contact, which takes the strain. The learned potential PET-MAD chose each cell's endings and arrangement. Our DFT code then relaxed all but the semiconductor's middle in r²SCAN (PAW, 480 eV). A barrier joins r²SCAN's Fermi level to the bulk's HSE06 band edges through the electrostatic potential in that middle, with spin–orbit coupling in the valence edge. It and the interface energy are means of the cell's two interfaces. The interface energy is against the bulk semiconductor and the strained contact, whose strain energy is the learned potential's, at the chemical potentials given, which are in the middle of any range that is left free, and against the pure element for any added atoms. That with no reservoir has each cell at the potentials that favour it least, of those that the two crystals allow. A relaxation has settled once its forces are under 0.12 eV/Å and the next step promises under 0.03 eV, or once they are under 0.35 eV/Å and two steps have gained under 0.03 eV.", "check_against_measurements": {"summary": "This method failed its comparison with measurements on such contacts. Against 8 published barriers of cleanly laid or reacted contacts on bare 6H-SiC, it was 0.39 eV off (root mean square), and 0.18 eV too high on average. Seven more, on oxygen-covered 3C-SiC, were 0.71 eV too low. Over all 15, the difference between two contacts was 0.51 eV off, which is worse than the 0.41 eV of predicting none, and had the right sign in only 12 of 23 pairs that differ by 0.2 eV or more. Most compounds, and interface energies, are unchecked. The calculated gaps are 0.11 to 0.14 eV under the measured ones in Hara's thesis (Kyoto University). So these values are this method's, and aren't known to be a real contact's.", "properties": {}}, "notes": ["with one cell, the barrier is that of the arrangement found, and another search could give a different one", "every interface is clean and at 0 K; the search lets the outer 3 to 4 Å of each crystal mix, which for a reactive metal can take up most or all of the contact, as that may be only 11 Å thick", "the search is short and can miss the lowest arrangement, and the barriers have no image lowering or band bending", "the k-mesh is shifted to leave out the zone's centre, so states at a band's very edge aren't sampled; a negative barrier means that the Fermi level lies in the band, and its size is rough", "VASP supplied the band edges' small steps from the k-mesh to the true extrema, and the spin–orbit shift"], "electron_barrier_eV": 0.83, "hole_barrier_eV": 1.39, "hse06_band_gap_eV": 2.22, "interface_energy_J_per_m2": 2.38, "interface_energy_with_no_reservoir_J_per_m2": 2.7, "values_are": "means over the cells", "cells_without_a_result": 0, "barrier_standard_error_eV": 0.27, "barrier_standard_error_is": "from the 0.27 eV by which such a contact's cells usually scatter", "chemical_potentials_against_the_elements_eV": {"Si": -0.36, "C": -0.36, "Ni": -0.26, "Ge": -0.26}, "cells": [{"contact_face": "(001)", "contact_strains_percent": [3.0, -5.3], "area_angstrom2": 53.6, "formula": "C54Ge26Ni30Si57", "electron_barrier_eV": 0.83, "hole_barrier_eV": 1.39, "interface_energy_J_per_m2": 2.38, "rough_electron_barriers_at_the_semiconductors_upper_and_lower_faces_from_the_field_in_its_middle_eV": [0.68, 0.99], "k_mesh": [4, 4, 1], "largest_force_eV_per_angstrom": 0.101, "relaxation_settled": true, "thickest_mixed_layer_angstrom": 0.0, "contact_atoms": 56, "contact_atoms_over_3.6_angstrom_from_the_semiconductors": 34, "structure_from_the_learned_potential": {"lattice_angstrom": [[6.157, 0.0, 0.0], [0.0, 8.707, 0.0], [1.849, -0.358, 36.022]], "species": ["Ge", "Ge", "Ge", "Ge", "Ge", "Ge", "Ni", "Ni", "Ni", "Ni", "Ni", "Ni", "Ge", "Ge", "Ni", "Si", "C", "Si", "C", "Si", "C", "C", "Si", "Si", "C", "Si", "C", "C", "Si", "Si", "C", "C", "Si", "C", "Si", "Si", "C", "Si", "C", "Si", "C", "Si", "C", "Si", "C", "Si", "C", "Si", "C", "Si", "C", "Si", "C", "Si", "C", "Si", "C", "Si", "C", "Si", "C", "Si", "C", "Si", "C", "Si", "C", "Si", "C", "Si", "C", "Si", "C", "Si", "C", "Si", "C", "Si", "C", "Si", "C", "Si", "C", "Si", "C", "Si", "C", "Si", "C", "Si", "C", "Si", "C", "Si", "C", "Si", "C", "Si", "C", "Si", "C", "Si", "C", "Si", "C", "Si", "C", "Si", "C", "C", "Si", "C", "C", "Si", "C", "Si", "Si", "Si", "C", "Si", "Si", "C", "C", "Si", "Si", "Si", "Ni", "Ni", "Ni", "Ni", "Ni", "Ge", "Ge", "Ge", "Ge", "Ge", "Ge", "Ni", "Ni", "Ni", "Ni", "Ni", "Ni", "Ge", "Ge", "Ge", "Ge", "Ge", "Ge", "Ni", "Ni", "Ni", "Ni", "Ni", "Ni", "Ge", "Ge", "Ge", "Ge", "Ge", "Ge", "Ni", "Ni", "Ni", "Ni", "Ni", "Ni"], "cartesian_positions_angstrom": [[2.131, 7.103, -14.492], [0.304, 1.346, -14.281], [4.282, 4.017, -14.246], [4.933, 6.75, -13.44], [3.017, 1.093, -13.272], [0.959, 3.945, -13.176], [2.893, 5.521, -13.03], [5.256, 0.24, -12.704], [3.05, 3.249, -12.253], [3.071, 7.786, -12.208], [1.11, 1.767, -11.974], [5.119, 4.556, -11.953], [1.306, 6.545, -11.507], [4.962, 2.214, -11.472], [5.189, 6.955, -11.208], [3.11, 4.369, -10.119], [1.475, 1.071, -10.092], [3.046, 0.035, -10.084], [4.655, 5.451, -10.02], [6.109, 0.006, -9.983], [1.565, 5.391, -9.921], [4.592, 1.096, -9.887], [0.015, 4.407, -9.885], [1.541, 2.154, -8.554], [3.076, 3.268, -8.526], [4.618, 6.552, -8.497], [3.077, 7.63, -8.497], [0.002, 3.238, -8.453], [1.555, 6.539, -8.437], [4.601, 2.187, -8.419], [0.009, 7.606, -8.438], [1.545, 1.096, -6.955], [3.074, 4.351, -6.958], [4.611, 5.442, -6.946], [3.078, 0.002, -6.944], [0.006, 0.008, -6.921], [1.541, 5.441, -6.911], [0.0, 4.359, -6.921], [4.616, 1.089, -6.899], [4.615, 6.53, -5.398], [3.079, 3.269, -5.399], [4.615, 2.18, -5.379], [3.077, 7.621, -5.394], [1.541, 6.533, -5.382], [6.157, 3.265, -5.386], [1.542, 2.176, -5.404], [6.158, 7.619, -5.383], [0.0, 0.0, -3.848], [4.618, 5.442, -3.848], [0.0, 4.354, -3.848], [4.618, 1.088, -3.848], [3.079, 0.0, -3.848], [1.539, 5.442, -3.848], [3.079, 4.354, -3.848], [1.539, 1.088, -3.848], [1.539, 2.177, -2.309], [0.0, 7.619, -2.309], [1.539, 6.531, -2.309], [0.0, 3.265, -2.309], [4.618, 2.177, -2.309], [3.079, 7.619, -2.309], [4.618, 6.531, -2.309], [3.079, 3.265, -2.309], [3.079, 4.354, -0.77], [1.539, 1.088, -0.77], [3.079, 0.0, -0.77], [1.539, 5.442, -0.77], [6.157, 4.354, -0.77], [4.618, 1.088, -0.77], [6.157, 0.0, -0.77], [4.618, 5.442, -0.77], [4.618, 6.531, 0.77], [3.079, 3.265, 0.77], [4.618, 2.177, 0.77], [3.079, 7.619, 0.77], [1.539, 6.531, 0.77], [0.0, 3.265, 0.77], [1.539, 2.177, 0.77], [0.0, 7.619, 0.77], [0.0, 0.0, 2.309], [4.618, 5.442, 2.309], [0.0, 4.354, 2.309], [4.618, 1.088, 2.309], [3.079, 0.0, 2.309], [1.539, 5.442, 2.309], [3.079, 4.354, 2.309], [1.539, 1.088, 2.309], [1.539, 2.177, 3.848], [0.0, 7.619, 3.848], [1.539, 6.531, 3.848], [0.0, 3.265, 3.848], [4.618, 2.177, 3.848], [3.079, 7.619, 3.848], [4.618, 6.531, 3.848], [3.079, 3.265, 3.848], [3.078, 4.347, 5.394], [1.537, 1.094, 5.384], [3.077, 0.01, 5.384], [1.54, 5.44, 5.394], [0.005, 4.342, 5.394], [4.614, 1.101, 5.408], [-0.005, 0.01, 5.388], [4.623, 5.426, 5.376], [4.617, 6.53, 6.893], [3.087, 7.615, 6.896], [1.526, 6.553, 6.925], [6.146, 7.627, 6.916], [1.546, 2.156, 6.939], [0.0, 3.258, 6.948], [3.074, 3.258, 6.961], [4.624, 2.175, 6.981], [1.604, 0.983, 8.445], [1.48, 5.47, 8.45], [3.04, 4.423, 8.445], [4.582, 5.492, 8.451], [6.108, 4.366, 8.487], [3.201, 8.62, 8.489], [0.022, 8.649, 8.506], [4.668, 1.104, 8.547], [4.32, 6.818, 9.853], [1.403, 2.017, 9.963], [0.04, 3.283, 10.013], [6.067, 7.573, 10.052], [1.201, 6.236, 10.17], [4.805, 1.998, 10.256], [3.065, 3.758, 10.704], [0.856, 0.069, 11.286], [3.0, 5.904, 11.49], [0.875, 4.316, 11.578], [2.8, 1.722, 11.624], [4.92, 0.82, 12.234], [2.868, 8.075, 12.42], [4.951, 5.048, 12.467], [0.656, 2.11, 12.642], [6.095, 8.002, 13.53], [2.0, 5.266, 13.542], [3.974, 2.342, 13.693], [1.847, 3.037, 14.416], [6.017, 5.853, 14.428], [3.961, 0.041, 14.451], [3.964, 4.424, 14.706], [5.984, 1.505, 14.838], [1.879, 7.365, 14.712], [4.051, 6.667, 15.56], [-0.04, 3.804, 15.631], [2.034, 0.908, 15.565], [0.703, 6.483, 16.612], [2.75, 3.596, 16.62], [4.757, 0.642, 16.635], [0.799, 0.054, 17.39], [2.864, 5.854, 17.433], [4.933, 2.904, 17.422], [4.912, 7.272, 17.795], [0.82, 4.394, 17.855], [2.86, 1.5, 17.815], [4.769, 4.991, 18.598], [0.695, 2.115, 18.649], [2.714, 7.944, 18.607], [-0.053, 8.114, 19.626], [2.06, 5.277, 19.665], [4.089, 2.346, 19.651], [6.02, 5.772, 20.415], [1.881, 3.021, 20.511], [3.954, 0.109, 20.42], [3.942, 4.397, 20.786], [6.051, 1.471, 20.853], [1.841, 7.396, 20.836]]}, "structure_relaxed_in_r2scan": {"lattice_angstrom": [[6.157, 0.0, 0.0], [0.0, 8.707, 0.0], [1.853, -0.336, 36.028]], "species": ["Ge", "Ge", "Ge", "Ge", "Ge", "Ge", "Ni", "Ni", "Ni", "Ni", "Ni", "Ni", "Ge", "Ge", "Ni", "Si", "C", "Si", "C", "Si", "C", "C", "Si", "Si", "C", "Si", "C", "C", "Si", "Si", "C", "C", "Si", "C", "Si", "Si", "C", "Si", "C", "Si", "C", "Si", "C", "Si", "C", "Si", "C", "Si", "C", "Si", "C", "Si", "C", "Si", "C", "Si", "C", "Si", "C", "Si", "C", "Si", "C", "Si", "C", "Si", "C", "Si", "C", "Si", "C", "Si", "C", "Si", "C", "Si", "C", "Si", "C", "Si", "C", "Si", "C", "Si", "C", "Si", "C", "Si", "C", "Si", "C", "Si", "C", "Si", "C", "Si", "C", "Si", "C", "Si", "C", "Si", "C", "Si", "C", "Si", "C", "Si", "C", "C", "Si", "C", "C", "Si", "C", "Si", "Si", "Si", "C", "Si", "Si", "C", "C", "Si", "Si", "Si", "Ni", "Ni", "Ni", "Ni", "Ni", "Ge", "Ge", "Ge", "Ge", "Ge", "Ge", "Ni", "Ni", "Ni", "Ni", "Ni", "Ni", "Ge", "Ge", "Ge", "Ge", "Ge", "Ge", "Ni", "Ni", "Ni", "Ni", "Ni", "Ni", "Ge", "Ge", "Ge", "Ge", "Ge", "Ge", "Ni", "Ni", "Ni", "Ni", "Ni", "Ni"], "cartesian_positions_angstrom": [[2.138, 7.058, -14.49], [0.347, 1.362, -14.323], [4.274, 4.004, -14.261], [4.968, 6.699, -13.478], [2.965, 1.069, -13.225], [0.953, 3.962, -13.189], [2.896, 5.49, -13.014], [5.191, 0.249, -12.873], [3.059, 3.248, -12.227], [3.068, 7.738, -12.203], [1.082, 1.82, -11.982], [5.142, 4.554, -11.964], [1.256, 6.505, -11.518], [4.947, 2.137, -11.483], [5.162, 7.023, -11.236], [3.126, 4.386, -10.106], [1.465, 1.055, -10.078], [3.049, 0.026, -10.095], [4.67, 5.47, -10.026], [6.106, -0.009, -9.964], [1.567, 5.391, -9.923], [4.592, 1.084, -9.872], [0.013, 4.414, -9.872], [1.537, 2.151, -8.55], [3.078, 3.269, -8.53], [4.626, 6.555, -8.492], [3.08, 7.628, -8.496], [-0.001, 3.237, -8.452], [1.561, 6.535, -8.426], [4.6, 2.181, -8.413], [0.019, 7.603, -8.42], [1.549, 1.099, -6.952], [3.076, 4.353, -6.956], [4.614, 5.442, -6.947], [3.08, 0.003, -6.943], [0.012, 0.008, -6.914], [1.543, 5.438, -6.909], [0.002, 4.358, -6.919], [4.621, 1.088, -6.896], [4.615, 6.53, -5.397], [3.081, 3.268, -5.4], [4.617, 2.177, -5.377], [3.077, 7.621, -5.394], [1.542, 6.53, -5.381], [6.158, 3.265, -5.386], [1.545, 2.177, -5.403], [6.16, 7.618, -5.38], [0.0, 0.0, -3.848], [4.618, 5.442, -3.848], [0.0, 4.354, -3.848], [4.618, 1.088, -3.848], [3.079, 0.0, -3.848], [1.539, 5.442, -3.848], [3.079, 4.354, -3.848], [1.539, 1.088, -3.848], [1.539, 2.177, -2.309], [0.0, 7.619, -2.309], [1.539, 6.531, -2.309], [0.0, 3.265, -2.309], [4.618, 2.177, -2.309], [3.079, 7.619, -2.309], [4.618, 6.531, -2.309], [3.079, 3.265, -2.309], [3.079, 4.354, -0.77], [1.539, 1.088, -0.77], [3.079, 0.0, -0.77], [1.539, 5.442, -0.77], [6.157, 4.354, -0.77], [4.618, 1.088, -0.77], [6.157, 0.0, -0.77], [4.618, 5.442, -0.77], [4.618, 6.531, 0.77], [3.079, 3.265, 0.77], [4.618, 2.177, 0.77], [3.079, 7.619, 0.77], [1.539, 6.531, 0.77], [0.0, 3.265, 0.77], [1.539, 2.177, 0.77], [0.0, 7.619, 0.77], [0.0, 0.0, 2.309], [4.618, 5.442, 2.309], [0.0, 4.354, 2.309], [4.618, 1.088, 2.309], [3.079, 0.0, 2.309], [1.539, 5.442, 2.309], [3.079, 4.354, 2.309], [1.539, 1.088, 2.309], [1.539, 2.177, 3.848], [0.0, 7.619, 3.848], [1.539, 6.531, 3.848], [0.0, 3.265, 3.848], [4.618, 2.177, 3.848], [3.079, 7.619, 3.848], [4.618, 6.531, 3.848], [3.079, 3.265, 3.848], [3.077, 4.349, 5.392], [1.537, 1.095, 5.387], [3.076, 0.006, 5.38], [1.539, 5.441, 5.392], [0.005, 4.344, 5.39], [4.611, 1.103, 5.409], [-0.008, 0.014, 5.385], [4.622, 5.427, 5.374], [4.614, 6.53, 6.885], [3.082, 7.614, 6.888], [1.52, 6.552, 6.918], [6.143, 7.63, 6.913], [1.55, 2.16, 6.936], [0.001, 3.262, 6.947], [3.072, 3.262, 6.956], [4.624, 2.183, 6.974], [1.606, 0.992, 8.447], [1.464, 5.477, 8.451], [3.033, 4.431, 8.445], [4.572, 5.502, 8.447], [6.091, 4.365, 8.485], [3.206, 8.62, 8.48], [0.02, 8.656, 8.497], [4.671, 1.107, 8.53], [4.294, 6.816, 9.851], [1.361, 1.976, 9.997], [0.018, 3.269, 10.006], [6.067, 7.572, 10.047], [1.201, 6.228, 10.171], [4.803, 1.954, 10.255], [3.048, 3.77, 10.699], [0.818, 0.07, 11.322], [2.995, 5.885, 11.493], [0.877, 4.31, 11.562], [2.8, 1.758, 11.63], [4.893, 0.768, 12.213], [2.832, 8.066, 12.434], [4.961, 5.07, 12.48], [0.611, 2.128, 12.664], [6.118, 7.974, 13.523], [2.054, 5.308, 13.571], [4.004, 2.296, 13.724], [1.857, 3.055, 14.362], [6.029, 5.833, 14.438], [3.999, -0.018, 14.433], [3.995, 4.392, 14.739], [6.024, 1.454, 14.9], [1.838, 7.388, 14.803], [4.054, 6.639, 15.576], [0.005, 3.788, 15.646], [2.112, 0.949, 15.554], [0.692, 6.457, 16.651], [2.76, 3.606, 16.623], [4.712, 0.595, 16.648], [0.799, 0.079, 17.316], [2.867, 5.87, 17.443], [4.964, 2.87, 17.408], [4.93, 7.243, 17.847], [0.852, 4.38, 17.897], [2.856, 1.528, 17.825], [4.752, 4.945, 18.586], [0.683, 2.08, 18.668], [2.687, 7.964, 18.617], [-0.006, 8.137, 19.61], [2.102, 5.308, 19.685], [4.108, 2.324, 19.673], [6.027, 5.76, 20.351], [1.854, 3.042, 20.473], [3.972, 0.076, 20.43], [3.956, 4.378, 20.812], [6.042, 1.433, 20.91], [1.847, 7.404, 20.84]]}}], "notes_on_the_results": {"notes": ["the search could add or remove atoms at the chemical potentials given, as if from a reservoir, and the interface energy includes what that gained; had the two crystals been their only source, with pure elements left over, the same cells would give 2.70 J/m², or less if those elements reacted in turn"]}, "run_times": ["structure search with the learned potential PET-MAD (167 atoms): 967 s on 16 vCPUs (AMD EPYC).", "r²SCAN relaxation in our DFT code (167 atoms): 135 s on 16 vCPUs (AMD EPYC).", "r²SCAN single point in our DFT code (167 atoms): 924 s on 16 vCPUs (Intel Xeon)."]}